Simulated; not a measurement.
{"formula": "Li3CrO4", "space_group": "P2_12_12_1", "property": "lattice thermal conductivity", "of": {"temperature_K": 300}, "method": {"name": "the phonons' Boltzmann equation with three-phonon, four-phonon and isotope scattering but none by spins, and wave-like tunnelling between branches, on forces from r²SCAN+U", "program": "The DFT code, phono3py 4.13 and FourPhonon 1.3, with our own scripts for the force constants", "known_error": "Our test against measurement left out runs that failed such a check."}, "notes": ["The crystal is taken as perfectly ordered, and any mixing of its elements on one kind of site, as in a solid solution, would usually lower the conductivity, and greatly if their masses differ widely.", "The forces are those of the ferromagnetic state that was calculated, at 0 K. Heat that the spins carry is left out, and so is their scattering of phonons. That scattering would lower the lattice's part, above all where the spins are disordered. In our test at 300 K, MnF₂, MnO and MnTe, and NiO and Fe₂O₃ with a U, came out at 0.7 to 1.4 times their measured conductivities, but Cr₂O₃ at 3.4 times.", "An element's sites are numbered in the order in which the structure lists them.", "Wavevectors q are in the reciprocal axes of the conventional cell.", "The remaining notes are on the crystal's structure and ground state.", "r²SCAN+U can choose the wrong magnetic order, or give one to a crystal that really has none.", "With a U, an order of the d orbitals can distort a crystal far more than it really does."], "caution": "Some of these results are doubtful; see the notes after them.", "values": {"conductivity_W_per_m_K": null}, "structure": {"cell": {"a": 5.026, "b": 6.281, "c": 10.775}, "sites": [["Li", "4a", 0.1872, 0.2465, 0.4156], ["Li", "4a", 0.1926, 0.754, 0.4168], ["Li", "4a", 0.1973, 0.0034, 0.172], ["Cr", "4a", 0.1847, 0.4974, 0.6637], ["O", "4a", 0.1548, 0.9981, 0.8375], ["O", "4a", 0.1993, 0.2818, 0.0896], ["O", "4a", 0.2043, 0.4972, 0.3122], ["O", "4a", 0.2146, 0.7256, 0.0879]], "relaxed_in": "r²SCAN+U (U = 1 eV on Cr)", "starting_structure": "a calculated one from the Materials Cloud three-dimensional crystals database, as copied in the data set Massive Atomic Diversity"}, "ground_state": {"method": "r²SCAN+U", "program": "dft", "energy_above_hull_meV_per_atom": 6, "magnetic_order": "ferromagnetic"}, "notes_on_the_results": {"notes": ["Those differ slightly, which adds to the error of any difference between the runs, and can by itself fail a check.", "The conductivity isn't settled, since the fitted force constants miss the cubic forces by 25.6%, where the limit is 25%. That is a failure of the fit, which in a magnet or a metal can come of the electrons changing their state as the atoms move.", "The solution itself came to 4.02 W/(m K), as a mean over directions. That and the figures below may be far off, and count as no values. The force constants were fitted to the forces in 68 randomly displaced supercells, with Born charges found by perturbation theory with PBEsol+U, on the crystal as relaxed in that, with a U of 2.8 eV on Cr.", "By direction, the solution came to 3.96 W/(m K) along a, 4.78 along b and 3.31 along c.", "The heat capacity is 2.81 MJ/(m³ K). In displacements as large as classical thermal motion's, the cubic forces are 21% of the harmonic ones. The strongest bonds set that figure, which says little of a loosely held atom. Over all the modes, most of which carry little heat, the phonons' widths are on average 2.6% of their frequencies. Four-phonon collisions make 21% of the scattering of those that carry the heat.", "Half of the heat is carried by phonons below 77 cm⁻¹, and nine tenths below 194, in a spectrum that reaches 909 and whose widest gap runs from 563 to 739. Half is carried by free paths of over 23 nm, in modes that hold 0.80% of the heat capacity. Half is carried by phonons that are faster than 3.4 km/s, and half by those that live longer than 5.0 ps. These medians follow whichever modes still carry the heat, so more scattering can raise them.", "By frequency, in steps of 50 cm⁻¹ from zero, the shares of the heat are 23, 51, 11, 5, 3 and 2%, with 4% above 300. By branch, counted from the lowest at each wavevector, the first 6 carry 21, 24, 15, 6, 12 and 2%, and the other 90 together 20%.", "These are the 8 modes with the largest shares of the heat on this mesh of 147 wavevectors, each with its number of equivalent wavevectors, its frequency, speed and lifetime, and their joint share: branch 5 at q = (1/7, 1/7, 1/3), ×8, 100 cm⁻¹, 5.3 km/s, 5.0 ps, 4.0%; branch 3 at q = (0, 1/7, 0), ×2, 51 cm⁻¹, 6.5 km/s, 14 ps, 4.0%; branch 3 at q = (1/7, 1/7, 0), ×4, 77 cm⁻¹, 6.2 km/s, 6.4 ps, 3.8%; branch 2 at q = (0, 1/7, 1/3), ×4, 49 cm⁻¹, 3.6 km/s, 14 ps, 3.0%; branch 5 at q = (0, 1/7, 1/3), ×4, 85 cm⁻¹, 5.3 km/s, 6.2 ps, 2.9%; branch 2 at q = (0, 1/7, 0), ×2, 32 cm⁻¹, 3.8 km/s, 25 ps, 2.5%; branch 1 at q = (1/7, 0, 0), ×2, 34 cm⁻¹, 3.7 km/s, 18 ps, 2.4%; branch 2 at q = (1/7, 1/7, 0), ×4, 45 cm⁻¹, 3.7 km/s, 12 ps, 2.4%. The modes nearest Γ also stand for the longer waves that the mesh misses, so their shares, and those of the lowest frequencies, depend on the mesh. The four-phonon rates are sampled at random, so the lifetime and share of a mode that is scattered mostly that way can be far off.", "It would be 25% higher without four-phonon scattering, 1% higher with one isotope of each element, and the same by relaxation times, which treat every collision as resisting the flow. Tunnelling between modes gives 17% of it, or 0.67 W/(m K), which is left out of the shares of the heat above. Our own correction for the longest sound waves, which phono3py's mesh samples poorly, gives 15% of the conductivity. In grains of 100 nm, whose walls scatter every phonon, it is 3.28 W/(m K), or 82% as much. That includes 0.67 W/(m K) of tunnelling, which was calculated again with the walls' scattering added to the modes' widths. Of the heat in those grains, tunnelling aside, half is carried below 84 cm⁻¹ and nine tenths below 225, and the lowest three branches carry 54%. With tunnelling, the conductivity within such a grain is 3.33 W/(m K) along a, 3.85 along b and 2.65 along c. Tunnelling isn't calculated again for the mean values without four-phonon scattering and with one isotope of each element, but is held at 0.67 W/(m K).", "By the fitted force constants, the lowest optical mode at Γ is 81 cm⁻¹, moving the atoms mostly along b, with 48% of its kinetic energy on O (15% on O2 and 14% on O4), 40% on Cr and 12% on Li; and the lowest mode of the waves that double the cell, at q = (0, 0, 1/2), is 49 cm⁻¹, moving the atoms mostly along b, with 47% of its kinetic energy on O (13% on O2 and 12% on O4), 38% on Cr and 15% on Li. A mode can be low because its atoms are heavy, so these shares needn't show which atom is held most loosely.", "A separate calculation of its harmonic spectrum, by frozen waves, found no imaginary mode at its own wavevectors.", "The remaining notes are on the crystal's structure and ground state.", "The crystal's relaxation began in space group Pnma with 32 atoms in the primitive cell, and didn't keep that symmetry.", "The crystal lies 6 meV per atom above another structure of this formula, one from the Materials Project in space group Pmn2_1.", "In our tests on oxides of tetravalent or pentavalent Cr, so narrow a gap in r²SCAN with a U was typically a quarter of HSE06's. So it may be several times too narrow, though the only one that we could set against measurement was too wide."]}, "run_times": {"this_property": ["Drawing of randomly displaced supercells: 3 s on 4 vCPUs (AMD EPYC).", "r²SCAN+U single point, 62 runs (spin-polarised): from 62 s (96 atoms, 8 k-points) to 9.6 min (160 atoms, 2×2×2 k-mesh) on 16 vCPUs (AMD EPYC), summing to 4.1 h.", "r²SCAN+U single point, with its SCF unconverged, 11 runs (spin-polarised): from 8.9 min (128 atoms, 4 k-points) to 61 min (160 atoms, 12 k-points) on 16 vCPUs (AMD EPYC), summing to 4.1 h.", "r²SCAN+U single point, 11 runs (spin-polarised): from 18 min (128 atoms, 4 k-points) to 61 min (160 atoms, 2×2×2 k-mesh) on 32 vCPUs, summing to 7.1 h.", "r²SCAN+U single point (128 atoms, 4 k-points, spin-polarised): 28 min on 16 vCPUs (AMD EPYC).", "PBEsol+U single point, 2 runs (32 atoms, 36 k-points, spin-polarised): 37 to 44 s each on 4 vCPUs (AMD EPYC).", "PBEsol+U single point (32 atoms, 128 k-points, spin-polarised): 32 s on 16 vCPUs (AMD EPYC).", "PBEsol+U search for the lowest filling of the orbitals (32 atoms, 8 k-points, spin-polarised, light settings): 3.4 min on 4 vCPUs (AMD EPYC).", "PBEsol+U relaxation, 2 runs (32 atoms, spin-polarised): 21 s (120 k-points, 2 steps) and 55 s (60 k-points, 8 steps) on 16 vCPUs (AMD EPYC).", "PBEsol+U single point with band energies, 2 runs (32 atoms, 120 k-points, spin-polarised): 30 s (bands at 17 k-points) and 49 s (bands at 90 k-points) on 16 vCPUs (AMD EPYC).", "PBEsol+U DFPT permittivity and Born charges with their ground state (32 atoms, 120 k-points, further k-points of its own for the field's response, spin-polarised): 6.0 min on 16 vCPUs (AMD EPYC).", "phono3py and FourPhonon, phonon Boltzmann transport with three-phonon scattering and randomly sampled four-phonon processes, after a fit of force constants to given forces (32 atoms, 147 three-phonon q-points): 11 min on 16 vCPUs (AMD EPYC).", "Together these used 373 vCPU-hours."]}}